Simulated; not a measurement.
{"formula": "Cu2HfSeS2", "space_group": "C2/m", "property": "spin–orbit splittings at the band edges", "method": {"name": "r²SCAN with spin–orbit coupling", "program": "dft", "known_error": "In our tests on 11 semiconductors with no atom heavier than tellurium, r²SCAN's split-off energies were typically 5% under the measured ones (in Carrier and Wei, arXiv:cond-mat/0403409), while its gaps are usually too narrow, and its spin splittings have had only one test against measurement (Sakano et al., arXiv:1205.3005)."}, "notes": ["The bands, and so the gap, were made self-consistent with spin–orbit coupling, with no atom moved.", "The crystal has an inversion, which with time reversal keeps every level twofold, so no band's spins are split.", "Coordinates of k are in the reciprocal axes of the conventional cell.", "The remaining notes are on the crystal's structure and ground state.", "r²SCAN puts Cu's and Ag's filled d levels too high, so such a compound's gap is typically 0.6 to 1.1 eV too narrow, and can close."], "structure": {"cell": {"a": 18.718, "b": 3.78, "c": 6.798, "beta": 97.67}, "sites": [["Cu", "4i", 0.0428, 0, 0.1708], ["Cu", "4i", 0.294, 0, 0.5576], ["Hf", "4i", 0.3556, 0, 0.9584], ["Se", "4i", 0.2466, 0, 0.215], ["S", "4i", 0.0828, 0, 0.8499], ["S", "4i", 0.4147, 0, 0.6624]], "relaxed_in": "r²SCAN", "starting_structure": "a calculated one from the Open Quantum Materials Database"}, "values": {"r²SCAN_gap_without_the_coupling_eV": 0.92, "r²SCAN_gap_with_the_coupling_eV": 0.9, "valence_top_at": "Γ", "conduction_bottom_at": "zone-boundary point k = (0, 0, 0.5)", "valence_spin_splitting_meV": 0, "valence_spin_splitting_coefficient_α_eV_Å": 0, "conduction_spin_splitting_meV": 0, "conduction_spin_splitting_coefficient_α_eV_Å": 0}, "ground_state": {"method": "r²SCAN", "program": "dft", "energy_above_hull_meV_per_atom": 18, "magnetic_order": "none"}, "notes_on_the_results": {"notes": ["Without the coupling, neither edge is a threefold level that lies clear of the other bands, so no split-off energy is given."]}, "run_times": {"this_property": ["r²SCAN+SOC single point with band energies (12 atoms, 80 k-points, with a search for the band edges over many further k-points): 31 s on 16 vCPUs (AMD EPYC)."]}}